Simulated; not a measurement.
{"formula": "CeSiBO5", "space_group": "P3_1", "property": "magnetic ordering temperature, exchange couplings and magnons", "method": {"name": "r²SCAN+U (U = 1 eV on Ce) fit to collinear orders' energies, with a classical Monte Carlo", "program": "The DFT code and UppASD 6.0.2", "known_error": "Our tests had too few crystals with such spins to give its error."}, "notes": ["These values belong to the calculated collinear order, which may well not be the real one, and another order would have others.", "The couplings are from the energies of collinear orders, with the relaxed crystal held. 14 runs were made, in cells of up to 48 atoms. The k-meshes have 16 to 64 points.", "The Curie–Weiss temperature is much rougher than an ordering temperature, and can have the wrong sign where couplings compete.", "With the same couplings, quantum spins S would have mean-field and Curie–Weiss temperatures (S + 1)/S times as large as these classical ones.", "With a U the couplings and magnons may still be too strong. Classical spins order too low, which can hide that in the temperature.", "The remaining notes are on the crystal's structure and ground state.", "In our tests on UO₂, CeO₂ and CeF₃, the gap in r²SCAN+U was about 1 to 3 eV too narrow (against the measured gaps in Chen and Kaltsoyannis, J. Phys. Chem. C 126, 11426, 2022; Lukens et al., Chemical Science, 2023; and Itoh et al., Journal of Luminescence, 2009).", "r²SCAN+U can choose the wrong magnetic order, or give one to a crystal that really has none."], "caution": "The crystal's structure or ground state is in some doubt; see the notes after the results.", "values": {"curie_temperature_K": null}, "structure": {"cell": {"a": 6.858, "c": 6.698}, "sites": [["Ce", "3a", 0.0006, 0.412, 0], ["Si", "3a", 0.0018, 0.4168, 0.4989], ["B", "3a", -0.0141, 0.8852, 0.0264], ["O", "3a", -0.0057, 0.0535, 0.8912], ["O", "3a", 0.14, 0.3315, 0.3524], ["O", "3a", 0.1484, 0.6035, 0.6631], ["O", "3a", 0.3486, 0.1538, 0.3084], ["O", "3a", 0.5275, 0.3913, 0.6718]], "relaxed_in": "r²SCAN+U (U = 1 eV on Ce)", "starting_structure": "a measured one from the Crystallography Open Database"}, "ground_state": {"method": "r²SCAN+U", "program": "dft", "energy_above_hull_meV_per_atom": 0, "magnetic_order": "ferromagnetic", "kind_of_order_is_decided_in_this_method": false}, "notes_on_the_results": {"notes": ["Because of the f moments of Ce, none of the figures below is given as a value.", "They are fitted to E = −Σ J e·e over pairs of unit vectors, so a positive J favours parallel spins. There are 7 couplings, out to 6.7 Å, which take in those of longer bonds. Of the couplings, 2 are too small to tell from none, and taken as none. The fit misses the energies by 0.00 meV per spin, where those energies span 0.13 meV per spin. The spins are Ce 1.0 μB, by the orders' net moments. Spin–orbit coupling is left out, and the functional describes the f moments of Ce badly, so what follows may be far from the truth.", "The chief couplings in meV, each with the first atom's number of such neighbours: Ce–Ce +0.03 (4 at 4.22 Å), 0.00 (2 at 5.38 Å), 0.00 (4 at 5.73 Å).", "All of one atom's couplings add up to: Ce +0.14 meV.", "In the model this order is stable against every small turn, so no spiral, canting or other order lies lower.", "In a classical Monte Carlo (UppASD) it orders at 0.37 K, against 0.56 K in mean field. The Curie–Weiss temperature is +0.56 K.", "Magnons, by UppASD's linear spin-wave theory without anisotropy: their band is 0.53 meV wide, and the stiffness D of ħω = Dq² is 0.85 meV Å². That is an exchange stiffness A of 0.00 pJ/m.", "The remaining notes are on the crystal's structure and ground state.", "The magnetic order is undecided, since the lowest states are too close to rank with confidence."]}, "run_times": {"this_property": ["r²SCAN+U single point, 14 runs (spin-polarised): from 28 s (24 atoms, 4×4×4 k-mesh) to 2.0 min (48 atoms, 16 k-points) on 16 vCPUs (AMD EPYC), summing to 16 min.", "UppASD, classical Heisenberg Monte Carlo temperature scan with the model's ground state and spin waves (3 spins and 15 couplings per cell, supercells of some thousands of spins): 18 s on 16 vCPUs (AMD EPYC).", "Together these used 4.3 vCPU-hours."]}}